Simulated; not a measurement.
{"formula": "Sr4ZnGa3", "space_group": "Imm2", "property": "orbital make-up of the electronic states", "method": {"name": "r²SCAN, with Löwdin's projections of the states", "program": "our DFT code", "known_error": "In our tests on 61 crystals, our DFT code and VASP agreed within 0.05 eV on a centre and 1 point on a share nine times in ten, but another choice of orbitals often changes a share by 10 to 60% of itself, and typically moves a centre by 0.1 eV, or by 0.3 for an early metal's d and 0.7 for a metal's p."}, "notes": ["Our DFT code projects the states on free atoms' orbitals, made orthogonal by Löwdin's method, and our own script averages over energy, so counts and shares are approximate.", "A shell's centre is the mean energy of the middle 80% of its filled states, over all its element's atoms, and its marks are the means around their 10% and 90% points. Its count includes its share of the bonds, so a formally empty shell has one too.", "In our tests against measurement (in arXiv:1505.05245 and arXiv:2007.11150), r²SCAN put the d states of Zn and Cd 1.6 to 3.2 eV too high.", "Energies are from the Fermi level, and states are counted down to −17 eV. A shell may have gaps between its marks, so its centre is a mean and needn't be a level. Weight in a distant band can pull a mark far out, and the centre too.", "Densities of states are of both spins, and are converged to about 5%, except beside narrow peaks and in dips. Those at the Fermi level are averaged over about 0.1 eV, so beside a steep edge they take in its tail.", "The rest of the states lies in shells that aren't named, such as most elements' outer s, or in no orbital, as between the atoms. Most metals' empty p shells aren't projected on, so their neighbours' counts and shares take in part of that weight.", "The empty d shell of Sr is projected on for the shares, and not for the counts.", "The d shell of Sr is wide enough to take in part of the neighbours' states, so its weight at the Fermi level can be too high."], "values": {"filled_shells": {"Zn 3d": {"electrons_per_atom": 10.0, "centre_eV": -7.25, "lower_mark_eV": -7.4, "upper_mark_eV": -7.1}, "Ga 4s": {"electrons_per_atom": 1.5, "centre_eV": -5.82, "lower_mark_eV": -7.6, "upper_mark_eV": -2.8}, "Ga 4p": {"electrons_per_atom": 3.0, "centre_eV": -1.38, "lower_mark_eV": -4.5, "upper_mark_eV": -0.2}}, "states_at_the_fermi_level_per_eV_per_atom": 0.9, "mean_states_per_eV_per_atom_in_ranges_from_the_fermi_level": {"−1.5 to 0 eV": 0.67, "−0.3 to 0 eV": 0.88, "0 to 0.3 eV": 0.85, "0 to 1.5 eV": 0.67}, "shares_at_the_fermi_level_percent": {"Sr 4d": 44, "Ga 4p": 42, "Ga 4s": 1, "the rest": 13}, "states_at_the_fermi_level_per_eV_per_atom_of_its_element": {"Sr 4d": 0.79, "Zn 3d": 0.009, "Ga 4s": 0.021, "Ga 4p": 1.01}}, "structure": {"cell": {"a": 4.458, "b": 4.668, "c": 23.932}, "sites": [["Sr", "2a", 0, 0, 0], ["Sr", "2a", 0, 0, 0.391], ["Sr", "2b", 0, 0.5, 0.1442], ["Sr", "2b", 0, 0.5, 0.7505], ["Zn", "2a", 0, 0, 0.546], ["Ga", "2a", 0, 0, 0.851], ["Ga", "2b", 0, 0.5, 0.2913], ["Ga", "2b", 0, 0.5, 0.6008]], "relaxed_in": "r²SCAN", "starting_structure": "a calculated one, made by putting other elements into a structure from the Materials Project or the Crystallography Open Database and relaxing it with the learned potential PET-OMat"}, "ground_state": {"method": "r²SCAN", "program": "our DFT code", "energy_above_hull_meV_per_atom": 42, "magnetic_order": "none"}, "notes_on_the_results": {"notes": ["Within 1.5 eV of the Fermi level the density of states, per eV and atom and averaged over about 0.1 eV, is highest (0.93) at +1.15 eV. Within 1.5 eV of the Fermi level it is lowest (0.36) at +0.80 eV.", "The remaining notes are on the crystal's structure and ground state.", "Another structure of this formula, one from Alexandria in space group Pmm2, lies 8 meV per atom below the crystal."]}, "run_times": {"this_property": ["Our DFT code, r²SCAN single point with density of states, 2 runs (8 atoms, 8×8×8 k-mesh, 15×15×15 k-mesh for the density of states): 75 to 88 s each on 16 vCPUs (AMD EPYC).", "Of these, the runs added for the analysis of the shells (methods run: r²SCAN) used 23 vCPU-minutes.", "Of these, the runs added for the analysis of the Fermi level (methods run: r²SCAN) used 20 vCPU-minutes.", "A calculation may also rest on runs that weren't added for it."]}}